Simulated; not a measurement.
{"material": "Mo₀.₂₅W₀.₇₅S₂ on HfSSe", "family": "stacked monolayers of transition-metal dichalcogenides", "design": {"first": "HfSSe", "second": "Mo0.25W0.75S2"}, "what": "The band offsets of one monolayer on another. The barrier for an electron is the second sheet's conduction edge less the first's, and for a hole the first's valence edge less the second's. Where a sheet's two faces are of different elements, the one named last faces the other sheet. A polar sheet's free structure may be given either way up. No sheet's stability was tested. Structures are Cartesian, in Å.", "method": "Each free sheet is relaxed in r²SCAN+rVV10 within its structure type, after a rough relaxation in PBEsol. Its band edges against the vacuum are HSE06's, with r²SCAN's shift by spin–orbit coupling. A slightly strained common cell, relaxed in r²SCAN+rVV10, adds the dipole that joining makes. It stands for a twisted or incommensurate stack, on which the spacing and binding depend. The sheets' mixing of states and screening of each other are left out, as are excitons, and an alloy is one ordered cell. All is in VASP, without spin polarisation.", "check_against_measurements": {"summary": "Five measured barriers for electrons, all between dichalcogenides of Mo, W or Pt, were missed by 0.07 eV on average, and the difference between two that share a sheet by 0.13 eV, against 0.29 for predicting no change. Three are differences of excitons' energies that neglect their binding, so are probably too small (Baranowski 2017, Catanzaro 2023, Zhao 2024), one is converted from a valence offset (Li 2021, with Goryca 2019's gaps), and the only one from tunnelling spectra was missed by 0.26 eV (Zhang 2025). No polar sheet, no sheet of Zr, Hf or Pd, and no gap or binding energy was checked.", "properties": {"barrier for electrons": {"bar": "missed, with only five measured junctions and four independent changes, where it asks for six of each (their error in a change was 0.13 eV, against 0.29 for predicting none)", "least_change_taken_as_resolved": "0.3 eV"}}, "failed": {"barrier for holes": "an error in a change of 1.12 eV, against a bar of 0.35 and 1.07 for predicting no change, mostly through three doubtful measurements among nine"}}, "caution": "Some of these results are doubtful; see the notes after them.", "first": {"name": "HfSSe", "formula": "HfSeS", "structure_type": "octahedra, like CdI₂", "edges_against_the_facing_vacuum_eV": {"r2SCAN": {"valence": -6.143, "conduction": -4.984}, "HSE06": {"valence": -6.394, "conduction": -4.838}, "HSE06_with_spin_orbit_shift": {"valence": -6.246, "conduction": -4.835}}, "edges_in_this_cell's_zone": ["Γ", "M"], "gap_eV": 1.411, "least_direct_gap_eV": 2.289, "vacuum_rise_from_far_to_facing_side_eV": 0.069, "before_relaxing": {"symbols": ["S", "Hf", "Se"], "cell": [[3.6465, 0.0, 0.0], [-1.82325, 3.157962, 0.0], [0.0, 0.0, 17.129279]], "positions": [[-0.0, 2.105308, 7.0], [0.0, 0.0, 8.438812], [1.82325, 1.052654, 10.129279]]}, "relaxed": {"symbols": ["S", "Hf", "Se"], "cell": [[3.689182, 0.0, 0.0], [-1.844591, 3.194925, 0.0], [0.0, 0.0, 16.992775]], "positions": [[-0.0, 2.12995, 7.0], [-0.0, 0.0, 8.385896], [1.844591, 1.064975, 9.992775]]}}, "second": {"name": "Mo0.25W0.75S2", "formula": "MoW3S8", "structure_type": "trigonal prisms, with the metals ordered in a 2×2 cell", "edges_against_the_facing_vacuum_eV": {"r2SCAN": {"valence": -5.96, "conduction": -4.065}, "HSE06": {"valence": -6.17, "conduction": -3.912}, "HSE06_with_spin_orbit_shift": {"valence": -5.996, "conduction": -3.948}}, "edges_in_this_cell's_zone": ["K", "K"], "gap_eV": 2.048, "least_direct_gap_eV": 2.048, "vacuum_rise_from_far_to_facing_side_eV": -0.0, "before_relaxing": {"symbols": ["S", "Mo", "S", "S", "W", "S", "S", "W", "S", "S", "W", "S"], "cell": [[6.3142, 0.0, 0.0], [-3.1571, 5.468258, 0.0], [0.0, 0.0, 17.153204]], "positions": [[-0.0, 1.822753, 7.0], [0.0, 0.0, 8.576602], [-0.0, 1.822753, 10.153204], [-1.57855, 4.556881, 7.0], [-1.57855, 2.734129, 8.576602], [-1.57855, 4.556881, 10.153204], [3.1571, 1.822753, 7.0], [3.1571, 0.0, 8.576602], [3.1571, 1.822753, 10.153204], [1.57855, 4.556881, 7.0], [1.57855, 2.734129, 8.576602], [1.57855, 4.556881, 10.153204]]}, "relaxed": {"symbols": ["S", "Mo", "S", "S", "W", "S", "S", "W", "S", "S", "W", "S"], "cell": [[6.348721, 0.0, 0.0], [-3.17436, 5.498154, 0.0], [0.0, 0.0, 17.122658]], "positions": [[-0.0, 1.835131, 7.0], [-0.0, 0.0, 8.561329], [-0.0, 1.835131, 10.122658], [-1.58509, 4.580588, 7.0], [-1.58176, 2.752206, 8.561329], [-1.58509, 4.580588, 10.122658], [3.17436, 1.832718, 7.002283], [-0.0, 5.491895, 8.561329], [3.17436, 1.832718, 10.120376], [1.58509, 4.580588, 7.0], [1.58176, 2.752206, 8.561329], [1.58509, 4.580588, 10.122658]]}}, "alignment": "type II, with electrons in HfSSe and holes in Mo₀.₂₅W₀.₇₅S₂, 1.19 eV apart", "barriers_from_first_into_second_eV": {"electron": 0.859, "hole": -0.222}, "stack": {"principal_strains": [[-0.0224, -0.0224], [0.0241, 0.0241]], "spacing_A": 3.399, "rigid_binding_meV_per_A2": 15.92, "rise_of_second_sheet_by_the_dipole_eV": -0.028, "before_relaxing": {"symbols": ["S", "Hf", "Se", "S", "Hf", "Se", "S", "Hf", "Se", "S", "Hf", "Se", "S", "Hf", "Se", "S", "Hf", "Se", "S", "Hf", "Se", "S", "Hf", "Se", "S", "Hf", "Se", "S", "Hf", "Se", "S", "Hf", "Se", "S", "Hf", "Se", "S", "Hf", "Se", "S", "Mo", "S", "S", "W", "S", "S", "W", "S", "S", "W", "S", "S", "Mo", "S", "S", "W", "S", "S", "W", "S", "S", "W", "S", "S", "Mo", "S", "S", "W", "S", "S", "W", "S", "S", "W", "S", "S", "Mo", "S", "S", "W", "S", "S", "W", "S", "S", "W", "S"], "cell": [[13.002997, 0.0, 0.0], [6.501498, 11.260926, 0.0], [0.0, 0.0, 23.454433]], "positions": [[11.502651, 8.950992, 7.0], [10.002305, 10.394701, 8.385896], [9.50219, 8.373509, 9.992775], [15.003458, 8.084767, 7.0], [13.503112, 9.528476, 8.385896], [13.002997, 7.507284, 9.992775], [5.501268, 7.218542, 7.0], [17.003919, 8.662251, 8.385896], [16.503804, 6.641059, 9.992775], [9.002075, 6.352317, 7.0], [7.501729, 7.796026, 8.385896], [7.001614, 5.774834, 9.992775], [12.502881, 5.486092, 7.0], [11.002536, 6.9298, 8.385896], [10.50242, 4.908609, 9.992775], [3.000692, 4.619867, 7.0], [14.503343, 6.063575, 8.385896], [14.003227, 4.042384, 9.992775], [6.501498, 3.753642, 7.0], [5.001153, 5.19735, 8.385896], [4.501037, 3.176159, 9.992775], [10.002305, 2.887417, 7.0], [8.501959, 4.331125, 8.385896], [8.001844, 2.309933, 9.992775], [13.503112, 2.021192, 7.0], [12.002766, 3.4649, 8.385896], [11.502651, 1.443708, 9.992775], [4.000922, 1.154967, 7.0], [2.500576, 2.598675, 8.385896], [2.000461, 0.577483, 9.992775], [7.501729, 0.288742, 7.0], [6.001383, 1.73245, 8.385896], [12.002766, 10.972184, 9.992775], [17.504034, 10.683442, 7.0], [9.50219, 0.866225, 8.385896], [15.503573, 10.105959, 9.992775], [8.001844, 9.817217, 7.0], [0.0, 0.0, 8.385896], [6.001383, 9.239734, 9.992775], [5.188264, 4.860817, 16.454433], [3.560749, 5.800463, 14.893104], [5.188264, 4.860817, 13.331775], [8.434732, 4.860817, 16.454433], [6.811498, 5.794054, 14.893104], [8.434732, 4.860817, 13.331775], [3.56075, 2.046822, 16.45215], [8.431322, 2.988437, 14.893104], [3.56075, 2.046822, 13.334057], [6.811498, 2.049293, 16.454433], [5.191674, 2.988437, 14.893104], [6.811498, 2.049293, 13.331775], [11.689762, 4.860817, 16.454433], [10.062248, 5.800463, 14.893104], [11.689762, 4.860817, 13.331775], [14.936231, 4.860817, 16.454433], [13.312997, 5.794054, 14.893104], [14.936231, 4.860817, 13.331775], [10.062248, 2.046822, 16.45215], [14.932821, 2.988437, 14.893104], [10.062248, 2.046822, 13.334057], [13.312997, 2.049293, 16.454433], [11.693173, 2.988437, 14.893104], [13.312997, 2.049293, 13.331775], [8.439013, 10.49128, 16.454433], [0.31, 0.17, 14.893104], [8.439013, 10.49128, 13.331775], [11.685482, 10.49128, 16.454433], [10.062247, 11.424517, 14.893104], [11.685482, 10.49128, 13.331775], [6.811499, 7.677284, 16.45215], [11.682072, 8.6189, 14.893104], [6.811499, 7.677284, 13.334057], [10.062248, 7.679756, 16.454433], [8.442423, 8.618899, 14.893104], [10.062248, 7.679756, 13.331775], [14.940511, 10.49128, 16.454433], [6.811498, 0.17, 14.893104], [14.940511, 10.49128, 13.331775], [18.18698, 10.49128, 16.454433], [16.563746, 11.424517, 14.893104], [18.18698, 10.49128, 13.331775], [13.312997, 7.677284, 16.45215], [18.18357, 8.6189, 14.893104], [13.312997, 7.677284, 13.334057], [16.563746, 7.679756, 16.454433], [14.943922, 8.618899, 14.893104], [16.563746, 7.679756, 13.331775]]}, "relaxed": {"symbols": ["S", "Hf", "Se", "S", "Hf", "Se", "S", "Hf", "Se", "S", "Hf", "Se", "S", "Hf", "Se", "S", "Hf", "Se", "S", "Hf", "Se", "S", "Hf", "Se", "S", "Hf", "Se", "S", "Hf", "Se", "S", "Hf", "Se", "S", "Hf", "Se", "S", "Hf", "Se", "S", "Mo", "S", "S", "W", "S", "S", "W", "S", "S", "W", "S", "S", "Mo", "S", "S", "W", "S", "S", "W", "S", "S", "W", "S", "S", "Mo", "S", "S", "W", "S", "S", "W", "S", "S", "W", "S", "S", "Mo", "S", "S", "W", "S", "S", "W", "S", "S", "W", "S"], "cell": [[13.002997, 0.0, 0.0], [6.501498, 11.260926, 0.0], [0.0, 0.0, 23.535176]], "positions": [[11.501933, 8.950222, 7.0], [10.001007, 10.394841, 8.42247], [9.498625, 8.377902, 10.058889], [15.002438, 8.084749, 7.000018], [13.50279, 9.528996, 8.421954], [12.999721, 7.506062, 10.052657], [5.501399, 7.217993, 7.000515], [17.004694, 8.662777, 8.422233], [16.503214, 6.636423, 10.060058], [9.001121, 6.354222, 7.000421], [7.501025, 7.796022, 8.423091], [7.000248, 5.774839, 10.065015], [12.502983, 5.485853, 7.000044], [11.001813, 6.928854, 8.422354], [10.498563, 4.90914, 10.061652], [2.998527, 4.618417, 7.000583], [14.503933, 6.063311, 8.422815], [14.000039, 4.040118, 10.063029], [6.501465, 3.753956, 7.000557], [5.001134, 5.197325, 8.422393], [4.503102, 3.177363, 10.063668], [10.002093, 2.887286, 7.000562], [8.501336, 4.331434, 8.422584], [8.005186, 2.311463, 10.06209], [13.502884, 2.020089, 7.000262], [12.002831, 3.464404, 8.423778], [11.503908, 1.44247, 10.065004], [4.000807, 1.156437, 7.000581], [2.500182, 2.598602, 8.424204], [2.000439, 0.580689, 10.063766], [7.50412, 0.288527, 7.000544], [6.001095, 1.733495, 8.42221], [12.005065, 10.976269, 10.05467], [17.505836, 10.684455, 7.000221], [9.502617, 0.867071, 8.423626], [15.507552, 10.103088, 10.056374], [8.000166, 9.818534, 7.000161], [-0.000152, 0.000238, 8.424825], [6.001866, 9.238714, 10.063871], [5.190667, 4.859598, 16.532082], [3.562067, 5.802115, 14.995725], [5.190532, 4.860188, 13.455263], [8.433479, 4.860431, 16.53184], [6.812489, 5.792051, 14.993808], [8.433562, 4.857885, 13.454238], [3.558674, 2.046198, 16.528829], [8.429199, 2.989626, 14.994023], [3.560082, 2.044387, 13.45963], [6.812322, 2.052439, 16.532859], [5.191542, 2.989048, 14.996245], [6.806459, 2.05133, 13.458788], [11.692198, 4.858556, 16.533136], [10.063276, 5.798647, 14.996233], [11.69651, 4.859185, 13.459403], [14.935889, 4.860321, 16.532743], [13.315312, 5.791922, 14.997616], [14.938444, 4.862985, 13.457727], [10.06084, 2.046392, 16.528477], [1.928779, 2.98979, 14.993293], [10.059794, 2.047947, 13.459135], [13.314368, 2.051541, 16.531183], [11.694817, 2.987956, 14.994991], [13.313353, 2.052339, 13.453812], [8.440398, 10.489703, 16.532616], [0.310026, 0.170262, 14.99332], [8.441202, 10.484778, 13.457806], [11.683535, 10.491501, 16.535176], [3.559691, 0.161223, 14.996627], [11.681294, 10.485928, 13.466251], [6.810044, 7.676242, 16.528559], [11.681129, 8.618617, 15.000249], [6.812777, 7.67583, 13.458315], [10.063001, 7.681232, 16.534064], [8.443898, 8.617408, 14.996951], [10.065123, 7.67745, 13.46291], [14.942927, 10.490854, 16.535066], [6.809666, 0.170865, 14.999164], [14.937816, 10.491742, 13.466241], [18.186205, 10.491779, 16.531923], [10.062363, 0.163197, 14.995336], [18.182989, 10.491884, 13.455445], [13.311911, 7.675967, 16.53274], [5.180622, 8.621254, 14.994801], [13.31576, 7.678594, 13.47189], [16.56611, 7.682377, 16.533509], [14.94605, 8.620698, 15.001034], [16.563502, 7.687636, 13.461005]]}}, "notes_on_the_results": {"warnings": ["One barrier is too near zero for this method to settle the type of alignment."]}, "run_times": ["r²SCAN+rVV10 relaxation of a free sheet in VASP, on 9×9 k-points (3 atoms): 1,118 s on 16 vCPUs (AMD EPYC).", "r²SCAN and HSE06 bands of a free sheet in VASP, on 12×12 k-points (3 atoms): 145 s on 16 vCPUs (Intel Xeon).", "r²SCAN bands of a free sheet with spin–orbit coupling in VASP, on 24×24 k-points (3 atoms): 318 s on 16 vCPUs (Intel Xeon).", "r²SCAN+rVV10 relaxation of a free sheet in VASP, on 5×5 k-points (12 atoms): 1,694 s on 16 vCPUs (AMD EPYC).", "r²SCAN and HSE06 bands of a free sheet in VASP, on 6×6 k-points (12 atoms): 238 s on 60 vCPUs (Intel Xeon).", "r²SCAN bands of a free sheet with spin–orbit coupling in VASP, on 6×6 k-points (12 atoms): 165 s on 60 vCPUs (Intel Xeon).", "r²SCAN+rVV10 search for the stack's spacing in VASP, on 2×2 k-points (87 atoms): 3,955 s on 60 vCPUs (AMD EPYC).", "r²SCAN+rVV10 relaxation of the stack in VASP, on 2×2 k-points (87 atoms): 2,427 s on 60 vCPUs (AMD EPYC).", "r²SCAN+rVV10 energy and dipole of the stack in VASP, on 2×2 k-points (87 atoms): 1,484 s on 60 vCPUs (AMD EPYC).", "r²SCAN+rVV10 energy and dipole of the stack's lower sheet in VASP, on 2×2 k-points (39 atoms): 1,428 s on 60 vCPUs (AMD EPYC).", "r²SCAN+rVV10 energy and dipole of the stack's upper sheet in VASP, on 2×2 k-points (48 atoms): 660 s on 60 vCPUs (AMD EPYC)."]}